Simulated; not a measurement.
{"material": "amorphous SiO₂/largely crystalline HfO₂ with an oxide layer of 75% Ba and 25% Po", "family": "dipole layers between amorphous silica and largely crystalline hafnia", "design": {"dopant": "Ba", "codopant": "Po", "share": 25}, "added_cations_1e14_per_cm2": {"Ba": 5.44, "Po": 1.81}, "method": "Learned potentials made this structure. NEP89 quenched the two films, and PET-MAD relaxed them, and then, with every mass set to 25 u, melted the middle of the stack at 5000 K, held it at 3200 K for 4.5 ps, cooled it to 1400 K in 9 ps and then to 100 K, and relaxed it. r²SCAN at 500 eV (PAW, Γ point, dipole correction) then relaxed it for up to 12 steps, towards 0.12 eV/Å. Atoms tagged 0 stayed where the potentials put them, and those tagged 2 moved as one body. The undoped stacks' and crystalline oxides' values were calculated beforehand in the DFT code, with the same PAW files. A threshold shift is the vacuum step of a blank, which is the same stack with a layer of HfO₂, less this stack's.", "check_against_measurements": "This method missed its check: for six elements, differences between mean shifts were 0.32 V off, where 0.25 was allowed and predicting no change gives 0.44. That supports a large change's direction, and not its size. The other quantities are unchecked. No measured shift was compared for Ba. No measured shift was compared for Po.", "limits": "There is no silicon channel, gate metal or fixed charge, and the layer was put at the interface by hand. The potentials have no explicit long-range electrostatics. PET-MAD's energies favour large dipoles more than r²SCAN's do, so it probably exaggerates differences between layers. The slab's free faces can set its gap. The melt's height is fixed by an assumed volume for each oxide, which the added thickness mostly repeats.", "note": "This is one small glass. Its step scatters from glass to glass by 0.6 to 1.2 V, depending on the layer, so only the mean of many is a prediction. A state's shares are as the DFT code divides it among the atoms, and another division would give other shares.", "zero_of_the_shifts": "The blank only adds HfO₂ to HfO₂, which should shift nothing, yet its vacuum step lies 0.26 ± 0.05 V from that of the stack with no layer, for an unknown cause. So the zero of these shifts is unsure by about that much, and those from the blank were mostly more negative than the measured ones.", "threshold_shift_of_all_cells_V": {"mean": -1.208, "standard_error": 0.083, "cells": 128, "mean_from_the_stack_with_no_layer": -0.944}, "r2SCAN": {"vacuum_step_hafnia_less_silica_eV": -0.407, "slab_gap_eV": 4.149, "highest_filled_state_shares": {"O": 0.92, "Si": 0.0, "Hf": 0.04, "Ba": 0.02, "Po": 0.02}, "lowest_empty_state_shares": {"O": 0.49, "Si": 0.02, "Hf": 0.17, "Ba": 0.04, "Po": 0.28}, "threshold_shift_V": -0.823, "largest_force_left_eV_per_angstrom": 0.085, "dopants": {"Ba": {"effective_coordination_number": 4.73, "oxygen_bond_angstrom": 2.677, "share_of_its_oxygens_on_Si": 0.45, "share_of_its_oxygens_on_Hf": 0.45}, "Po": {"effective_coordination_number": 3.29, "oxygen_bond_angstrom": 2.05, "share_of_its_oxygens_on_Si": 0.14, "share_of_its_oxygens_on_Hf": 0.57}}, "Si_O_Si_bridges": 45, "oxygens_on_one_Si": 6, "O_O_bonds": 0}, "structure_from_the_learned_potentials": {"cell_angstrom": [10.5, 10.5, 30.0], "elements": "O Si O O Si Si O O O O O Si O Si O Si O O Si O O O O Si Si O Si O Si O Si O O O Si Si O O Si O O O Si O Si O Si Si Si O O O Si Si O O O Si O O O O O O O Si O O O O O O O O O Hf Hf O O O O O O O O Hf O O O O O O O Hf O O O O O O Hf Hf O O O O Hf O Hf Hf O O O Hf Hf O O O O Hf O O O Hf O Hf O O O Hf Hf Hf O Hf O Hf O Hf Hf Hf Hf O O Hf Ba O O O Ba Ba O Ba Po O O Ba O O Ba Po O O", "tags": "100000110010011000101101101111001010101110010001001100001110001000001010212211122222122112221212211112211111122111121221112122222222221111221111111111111111111111", "positions_angstrom": [[8.652, 9.392, 9.791], [5.124, 1.172, 6.376], [5.323, 3.706, 8.714], [8.865, 1.651, 6.079], [7.66, 2.62, 6.598], [10.136, 1.412, 7.049], [8.609, 0.984, 13.304], [3.959, 0.497, 10.442], [8.237, 4.099, 6.345], [4.528, 6.225, 8.72], [1.94, 9.02, 13.343], [8.641, 9.618, 8.206], [7.549, 8.554, 5.354], [4.259, 2.774, 13.369], [3.137, 3.219, 12.27], [0.167, 6.698, 8.74], [8.772, 8.165, 7.504], [3.753, 8.69, 9.181], [2.96, 10.048, 9.594], [9.89, 0.076, 7.927], [9.594, 4.076, 10.355], [4.892, 1.366, 12.778], [0.75, 8.021, 7.944], [9.227, 8.348, 10.881], [1.166, 9.73, 12.154], [2.434, 0.303, 8.24], [6.324, 8.269, 11.492], [7.921, 7.887, 11.71], [2.237, 3.848, 11.112], [3.335, 4.513, 10.134], [5.025, 7.752, 8.764], [9.002, 6.321, 5.535], [6.134, 1.841, 10.466], [10.246, 2.674, 8.077], [9.776, 1.491, 12.371], [6.013, 2.256, 8.911], [10.22, 8.927, 12.002], [3.163, 4.462, 7.316], [10.297, 2.708, 9.752], [1.161, 4.908, 11.776], [6.08, 9.871, 11.626], [3.552, 1.296, 5.996], [1.809, 5.321, 7.014], [3.363, 2.455, 14.696], [9.44, 5.14, 6.564], [1.423, 5.681, 8.567], [2.34, 0.419, 6.63], [10.065, 4.443, 11.906], [8.935, 7.883, 5.895], [7.305, 10.165, 7.481], [1.763, 9.7, 10.623], [10.091, 3.062, 12.77], [4.047, 4.688, 8.708], [1.264, 8.144, 6.394], [5.156, 1.198, 8.014], [0.493, 4.634, 6.294], [6.163, 7.869, 9.889], [5.268, 0.734, 11.355], [9.629, 1.532, 10.676], [9.471, 5.82, 8.041], [0.996, 1.225, 6.224], [10.416, 8.448, 5.491], [9.107, 5.455, 12.648], [2.024, 6.709, 6.148], [6.22, 2.295, 5.886], [6.49, 9.203, 6.433], [7.465, 2.416, 8.202], [5.609, 8.139, 7.288], [10.089, 7.151, 10.168], [2.268, 9.375, 6.107], [1.377, 2.808, 10.199], [5.518, 10.246, 5.698], [4.428, 5.053, 24.596], [8.319, 8.586, 20.719], [6.912, 10.302, 22.828], [8.387, 3.303, 24.215], [9.595, 6.974, 20.477], [3.093, 8.612, 20.633], [5.43, 3.097, 18.875], [1.662, 3.299, 22.829], [4.43, 8.551, 24.593], [6.909, 3.304, 22.833], [9.634, 3.311, 22.628], [4.43, 1.552, 24.593], [2.517, 6.479, 19.513], [5.797, 5.053, 23.123], [4.387, 10.304, 22.636], [5.71, 10.328, 19.033], [3.206, 4.894, 17.043], [1.662, 6.799, 22.832], [1.988, 1.547, 24.643], [9.682, 1.555, 24.581], [5.633, 1.552, 20.99], [0.549, 5.05, 23.115], [7.193, 8.217, 17.196], [7.242, 8.554, 24.644], [1.987, 5.047, 24.645], [8.203, 10.204, 18.813], [0.374, 8.543, 20.966], [0.468, 10.338, 18.947], [9.523, 10.283, 20.408], [0.552, 8.548, 23.112], [4.384, 6.805, 22.637], [3.106, 1.515, 20.745], [5.591, 8.537, 20.973], [9.778, 8.749, 15.821], [7.017, 1.529, 19.026], [8.412, 1.504, 20.547], [6.901, 8.624, 19.213], [0.552, 1.549, 23.112], [7.243, 1.552, 24.643], [0.228, 2.959, 18.783], [2.943, 10.361, 18.891], [4.261, 10.318, 20.457], [1.702, 1.513, 19.25], [1.988, 8.551, 24.643], [2.613, 3.689, 19.646], [6.911, 6.802, 22.833], [1.665, 10.3, 22.826], [6.548, 5.067, 18.882], [8.011, 6.539, 19.213], [2.462, 2.026, 17.357], [9.681, 5.055, 24.589], [4.351, 3.134, 20.561], [9.682, 8.551, 24.584], [8.388, 6.801, 24.216], [4.382, 3.308, 22.638], [9.635, 6.804, 22.627], [7.24, 5.052, 24.646], [3.133, 3.298, 24.222], [8.388, 10.301, 24.213], [5.799, 1.552, 23.121], [9.638, 10.303, 22.627], [3.134, 10.299, 24.219], [2.392, 8.227, 17.207], [4.229, 6.948, 20.545], [0.394, 1.535, 20.981], [9.619, 3.199, 20.417], [3.134, 6.798, 24.222], [5.8, 8.553, 23.121], [1.76, 8.624, 19.012], [5.277, 5.049, 20.845], [10.417, 5.096, 20.859], [9.098, 7.472, 17.096], [6.547, 5.104, 11.727], [5.391, 6.954, 18.924], [5.53, 7.29, 12.432], [6.432, 5.104, 16.989], [7.503, 10.395, 15.484], [4.651, 7.0, 16.41], [4.67, 0.479, 16.148], [8.033, 3.843, 15.479], [1.698, 4.946, 18.328], [7.344, 1.872, 17.125], [10.463, 7.438, 18.655], [1.977, 10.29, 15.673], [0.728, 0.732, 12.606], [5.463, 3.797, 13.629], [0.24, 7.044, 14.055], [4.32, 2.392, 16.57], [9.438, 5.9, 16.041], [7.932, 3.712, 19.44]]}, "structure_after_r2SCAN": {"cell_angstrom": [10.5, 10.5, 30.0], "elements": "O Si O O Si Si O O O O O Si O Si O Si O O Si O O O O Si Si O Si O Si O Si O O O Si Si O O Si O O O Si O Si O Si Si Si O O O Si Si O O O Si O O O O O O O Si O O O O O O O O O Hf Hf O O O O O O O O Hf O O O O O O O Hf O O O O O O Hf Hf O O O O Hf O Hf Hf O O O Hf Hf O O O O Hf O O O Hf O Hf O O O Hf Hf Hf O Hf O Hf O Hf Hf Hf Hf O O Hf Ba O O O Ba Ba O Ba Po O O Ba O O Ba Po O O", "tags": "100000110010011000101101101111001010101110010001001100001110001000001010212211122222122112221212211112211111122111121221112122222222221111221111111111111111111111", "positions_angstrom": [[8.665, 9.378, 9.79], [5.124, 1.172, 6.376], [5.323, 3.706, 8.714], [8.865, 1.651, 6.079], [7.66, 2.62, 6.598], [10.136, 1.412, 7.049], [8.73, 1.05, 13.264], [3.959, 0.481, 10.44], [8.237, 4.099, 6.345], [4.528, 6.225, 8.72], [2.18, 9.005, 13.079], [8.641, 9.618, 8.206], [7.549, 8.554, 5.354], [4.197, 2.823, 13.224], [2.949, 3.087, 12.22], [0.167, 6.698, 8.74], [8.772, 8.165, 7.504], [3.753, 8.69, 9.181], [2.964, 10.047, 9.574], [9.89, 0.076, 7.927], [9.572, 4.061, 10.315], [4.947, 1.457, 12.69], [0.75, 8.021, 7.944], [9.25, 8.348, 10.898], [1.217, 9.718, 12.055], [2.434, 0.303, 8.24], [6.332, 8.272, 11.525], [7.932, 7.896, 11.71], [2.215, 3.828, 11.035], [3.363, 4.5, 10.137], [5.025, 7.752, 8.764], [9.002, 6.321, 5.535], [6.179, 1.8, 10.432], [10.246, 2.674, 8.077], [9.888, 1.49, 12.296], [6.013, 2.256, 8.911], [10.268, 8.913, 12.0], [3.163, 4.462, 7.316], [10.294, 2.704, 9.721], [1.177, 4.953, 11.636], [6.096, 9.874, 11.62], [3.552, 1.296, 5.996], [1.809, 5.321, 7.014], [3.51, 2.394, 14.614], [9.44, 5.14, 6.564], [1.423, 5.681, 8.567], [2.34, 0.419, 6.63], [10.099, 4.464, 11.835], [8.935, 7.883, 5.895], [7.305, 10.165, 7.481], [1.695, 9.707, 10.493], [10.239, 3.067, 12.667], [4.047, 4.688, 8.708], [1.264, 8.144, 6.394], [5.156, 1.198, 8.014], [0.493, 4.634, 6.294], [6.13, 7.844, 9.93], [5.286, 0.73, 11.324], [9.661, 1.51, 10.628], [9.471, 5.82, 8.041], [0.996, 1.225, 6.224], [10.416, 8.448, 5.491], [9.174, 5.462, 12.608], [2.024, 6.709, 6.148], [6.22, 2.295, 5.886], [6.49, 9.203, 6.433], [7.465, 2.416, 8.202], [5.609, 8.139, 7.288], [10.084, 7.141, 10.165], [2.268, 9.375, 6.107], [1.378, 2.82, 10.088], [5.518, 10.246, 5.698], [4.989, 4.63, 24.062], [8.869, 8.15, 20.19], [7.474, 9.879, 22.295], [8.948, 2.879, 23.682], [10.159, 6.549, 19.963], [3.649, 8.2, 20.074], [5.944, 2.712, 18.351], [2.224, 2.876, 22.296], [4.991, 8.128, 24.059], [7.471, 2.88, 22.299], [10.196, 2.888, 22.094], [4.992, 1.129, 24.059], [3.012, 6.104, 19.003], [6.359, 4.63, 22.589], [4.949, 9.881, 22.102], [6.238, 9.891, 18.501], [3.953, 4.542, 16.734], [2.224, 6.376, 22.298], [2.549, 1.124, 24.109], [10.244, 1.131, 24.048], [6.189, 1.14, 20.446], [1.11, 4.626, 22.581], [7.652, 7.727, 16.715], [7.803, 8.13, 24.11], [2.548, 4.624, 24.111], [8.719, 9.778, 18.308], [0.93, 8.127, 20.434], [1.002, 9.928, 18.403], [10.074, 9.844, 19.88], [1.113, 8.125, 22.579], [4.945, 6.381, 22.104], [3.663, 1.083, 20.224], [6.13, 8.098, 20.441], [10.166, 8.283, 15.427], [7.549, 1.095, 18.597], [8.982, 1.073, 20.051], [7.421, 8.184, 18.713], [1.114, 1.125, 22.578], [7.804, 1.128, 24.109], [0.764, 2.53, 18.255], [3.473, 9.944, 18.323], [4.794, 9.893, 19.915], [2.23, 1.089, 18.776], [2.549, 8.127, 24.11], [3.114, 3.399, 19.338], [7.473, 6.379, 22.3], [2.226, 9.876, 22.293], [7.087, 4.648, 18.364], [8.575, 6.095, 18.699], [3.191, 1.838, 17.125], [10.242, 4.631, 24.055], [4.873, 2.729, 20.056], [10.244, 8.127, 24.05], [8.95, 6.377, 23.683], [4.944, 2.884, 22.104], [10.196, 6.38, 22.094], [7.802, 4.629, 24.112], [3.694, 2.875, 23.688], [8.95, 9.877, 23.68], [6.361, 1.128, 22.588], [10.2, 9.88, 22.094], [3.696, 9.875, 23.686], [2.92, 7.78, 16.639], [4.767, 6.517, 20.017], [0.947, 1.118, 20.463], [10.169, 2.787, 19.894], [3.696, 6.375, 23.688], [6.362, 8.129, 22.587], [2.306, 8.188, 18.454], [5.836, 4.628, 20.329], [10.974, 4.672, 20.319], [9.582, 6.953, 16.672], [6.7, 5.13, 11.695], [5.925, 6.495, 18.4], [5.591, 7.326, 12.543], [7.102, 4.658, 16.464], [7.903, 9.943, 15.22], [5.289, 6.51, 15.753], [5.24, 0.338, 15.649], [8.965, 3.279, 15.291], [2.329, 4.522, 17.86], [7.88, 1.472, 16.721], [11.003, 7.027, 18.149], [2.76, 10.1, 15.4], [0.814, 0.717, 12.532], [5.242, 4.02, 13.341], [0.928, 6.818, 13.843], [4.941, 2.242, 16.17], [10.231, 5.43, 15.703], [8.469, 3.292, 18.952]]}, "run_times": ["melt and quench of 2 cells with the learned potential PET-MAD, 64 runs (162 atoms): 1,970 to 12,846 s each on 4 vCPUs (AMD EPYC, Intel Xeon).", "r²SCAN relaxation, 128 runs (162 atoms): 371 to 2,532 s each on 16 vCPUs (AMD EPYC, Intel Xeon).", "HSE06 single point, 4 runs (162 atoms): 584 to 1,464 s each on 16 vCPUs (AMD EPYC, Intel Xeon)."]}